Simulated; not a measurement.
{"formula": "MgFeRuP2", "space_group": "I-4m2", "property": "Bader charges", "method": {"name": "r²SCAN, with Bader's analysis of the density", "program": "our DFT code", "known_error": "In our tests on over 100 crystals, our DFT code's and VASP's mean charges of an element differed by 0.01 e in the median, and by about 0.3 e at most, in perchlorates, where our DFT code's match a calculation with all the electrons."}, "notes": ["A Bader charge is not an oxidation state: in a salt it's usually smaller, and in an alloy it also counts how the atoms share the space.", "Our own script averages the atoms' charges, and gives any maximum of the density on a bond between two like atoms of a non-metal or metalloid to those atoms.", "Electrons between the atoms, as in an electride, count as an atom's unless the density has a maximum there.", "The remaining notes are on the crystal's structure and ground state.", "r²SCAN puts the magnetic metals Cr, Fe and Co too low in energy beside many of their compounds, so one that has been made can seem unstable, most of all where that element is among its competing phases.", "r²SCAN can give a metal moments that are too large, or that the real one lacks, and can choose the wrong order."], "structure": {"cell": {"a": 3.918, "c": 9.083}, "sites": [["Mg", "2a", 0, 0, 0], ["Fe", "2c", 0, 0.5, 0.25], ["Ru", "2d", 0, 0.5, 0.75], ["P", "4e", 0, 0, 0.3764]], "relaxed_in": "r²SCAN", "starting_structure": "a calculated one from the Alexandria database"}, "values": {"mean_charges_e": {"Mg": 1.65, "Fe": 0.15, "Ru": -0.5, "P": -0.65}, "mean_basin_volumes_Å3": {"Mg": 6.0, "Fe": 12.3, "Ru": 17.7, "P": 16.8}}, "ground_state": {"method": "r²SCAN", "program": "our DFT code", "energy_above_hull_meV_per_atom": 78, "magnetic_order": "antiferromagnetic"}, "run_times": {"this_property": ["Our DFT code, r²SCAN single point with Bader charges (10 atoms, 735 k-points, spin-polarised): 44 s on 16 vCPUs (AMD EPYC)."]}}